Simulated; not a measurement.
{"formula": "Mg5Ag5Zn2", "space_group": "R-3m", "property": "electric field gradients and quadrupole couplings", "method": {"name": "r²SCAN", "program": "dft", "known_error": "In our tests on 74 crystals, 83 quadrupole couplings of various elements lay typically 10% from the measured ones, and within 25% four times in five, though small ones can be far off."}, "notes": ["The gradients are for atoms at rest. Vzz is the tensor's principal value of largest size. A coupling is the size of eQVzz/h, for the isotope's tabulated quadrupole moment Q (Stone, IAEA, INDC(NDS)-0833, 2021). A site's number counts its element's sites in the structure's order."], "caution": "Some of these results are doubtful; see the notes after them.", "structure": {"cell": {"a": 4.582, "c": 35.85}, "sites": [["Mg", "3a", 0, 0, 0], ["Mg", "6c", 0, 0, 0.1925], ["Mg", "6c", 0, 0, 0.2761], ["Ag", "3b", 0, 0, 0.5], ["Ag", "6c", 0, 0, 0.1083], ["Ag", "6c", 0, 0, 0.3545], ["Zn", "6c", 0, 0, 0.4272]], "relaxed_in": "r²SCAN", "starting_structure": "a calculated one from the Alexandria database"}, "values": {"sites": {"Mg1": {"Vzz_1e21_V_per_m2": 2.58, "asymmetry": 0.0, "isotope": "25Mg", "quadrupole_coupling_size_MHz": 12.4, "highest_NQR_line_MHz": 3.73}, "Mg2": {"Vzz_1e21_V_per_m2": 0.58, "asymmetry": 0.0, "isotope": "25Mg", "quadrupole_coupling_size_MHz": 2.79, "highest_NQR_line_MHz": 0.838}, "Mg3": {"Vzz_1e21_V_per_m2": -0.47, "asymmetry": 0.0, "isotope": "25Mg", "quadrupole_coupling_size_MHz": 2.27, "highest_NQR_line_MHz": 0.68}, "Ag1": {"Vzz_1e21_V_per_m2": -5.4, "asymmetry": 0.0}, "Ag2": {"Vzz_1e21_V_per_m2": 4.3, "asymmetry": 0.0}, "Ag3": {"Vzz_1e21_V_per_m2": -3.32, "asymmetry": 0.0}, "Zn": {"Vzz_1e21_V_per_m2": -2.22, "asymmetry": 0.0, "Vzz_axis": "along c (towards a neighbouring Ag)", "isotope": "67Zn", "quadrupole_coupling_size_MHz": 6.56, "highest_NQR_line_MHz": 1.97}}}, "ground_state": {"method": "r²SCAN", "program": "dft", "energy_above_hull_meV_per_atom": 59, "magnetic_order": "none"}, "notes_on_the_results": {"notes": ["At Zn, a coarser mesh of k-points changes the gradient by 6%.", "At Mg1, Mg2, Mg3, Ag1, Ag2 and Ag3, a coarser mesh of k-points may change the gradient by up to a quarter, or by 0.04 × 10²¹ V/m² where it is small."]}, "run_times": {"this_property": ["r²SCAN single point with electric field gradients (12 atoms, 968 k-points): 11 s on 16 vCPUs (AMD EPYC).", "r²SCAN single point with electric field gradients (12 atoms, 512 k-points): 24 s on 4 vCPUs (AMD EPYC).", "Together these used 4.5 vCPU-minutes."]}}